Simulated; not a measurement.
{"material": "amorphous Ta₀.₉Si₀.₁O₂.₄₅ on GaN", "family": "amorphous insulators on GaN and silicon carbide", "design": {"channel": "GaN", "host": "Ta", "guest": "Si", "share": 0.1, "nitrogen": 0}, "what": "one periodic stack of amorphous Ta₀.₉Si₀.₁O₂.₄₅ and GaN(0001), with two interfaces", "formula": "Ga120Ta28H18N120O85Si3", "method": "Quenched from the melt with the learned potential PET-MAD, and partly relaxed in r²SCAN with the channel's inner planes held. The barriers use this stack's line-up, HSE06 edges for the channel, and dielectric-dependent PBE0 edges for the vibrating glass. The channel is two mirrored halves, whose backs are capped with hydrogen and face each other across a gap.", "check_against_measurements": {"summary": "Barriers for holes were compared with 18 photoemission values from three groups, mostly of simple oxides on GaN. A change of insulator within one group's values was 0.63 eV off, against 1.03 eV for predicting no change, but among the metal oxides alone it was hardly better than predicting no change. Barriers for electrons failed the same check (1.6 eV off, no better than no change), and oxynitrides, the interface's own dipole and the other properties are unchecked.", "properties": {"barrier for holes": {"bar": "missed, with an error in a change of 0.63 eV, where 0.5 was allowed and predicting no change gives 1.03", "least_change_taken_as_resolved": "0.65 eV"}}, "failed": {"barrier for electrons": "an error in a change of 1.63 eV, against a bar of 0.50 and 1.60 for predicting no change"}}, "known_limit": "Against 12 measured cases on GaN and SiC, ten of this method's conduction edges were within about 0.8 eV, as often high as low. MgO's was about 3 eV too low, and that of an oxide of Al and Ti 1.5 eV too high. So a change in the barrier for electrons between insulators was no better than predicting none.", "caveats": ["By our own rule, a cell is partly crystallised if its cations' strongest Bragg peak is over half a perfect crystal's. Glassy ones have 0.15 to 0.4 of it, and some lie between.", "The hybrid's gaps of these glasses can miss those of real films by about 2 eV either way. Silica's is 9.9 eV against a measured 8.9 (Afanas'ev and Stesmans, 2000), and MgO's barriers on GaN are 2.3 eV for holes and 0.1 for electrons, against a measured 1.2 and 2.8 (Supardan and colleagues, 2019)."], "against_photoemission": "This very pair wasn't compared. In the check's Ta₂O₅ on GaN, the insulator's conduction edge over the channel's valence edge is 0.78 eV above one group's measured value, and the barrier for holes is 0.44 eV above one group's measured value. This design may miss by another amount.", "quench_ps": 13.8, "partly_crystallised": false, "strongest_bragg_peak_of_the_cations": 0.268, "barriers_ev": {"electrons": 1.35, "holes": 1.286}, "r2scan_gap_at_one_k_point_ev": 2.385, "largest_force_left_ev_angstrom": 0.078, "structure_from_learned_potential": {"lattice_angstrom": [[9.567, 5.524, 0.0], [-9.567, 5.524, 0.0], [0.0, 0.0, 46.835]], "sites_fractional": [["Ga", 0.0003, 0.5027, 0.5987], ["Ga", 0.1638, 0.8363, 0.6005], ["Ga", 0.9957, 0.0003, 0.6011], ["Ga", 0.1656, 0.336, 0.5977], ["Ga", 0.3293, 0.665, 0.5975], ["Ga", 0.3285, 0.1693, 0.599], ["Ga", 0.4992, 0.5001, 0.599], ["Ga", 0.6704, 0.8352, 0.6001], ["Ga", 0.4992, 0.0013, 0.5917], ["Ga", 0.6674, 0.3366, 0.5985], ["Ga", 0.8306, 0.6663, 0.6], ["Ga", 0.8359, 0.1712, 0.597], ["N", 0.1652, 0.6728, 0.585], ["N", 0.3323, 0.0027, 0.5855], ["N", 0.1603, 0.1653, 0.585], ["N", 0.3353, 0.5016, 0.5843], ["N", 0.5013, 0.834, 0.5861], ["N", 0.4981, 0.3317, 0.5852], ["N", 0.6644, 0.6671, 0.5853], ["N", 0.8325, 0.0023, 0.5852], ["N", 0.665, 0.1686, 0.5843], ["N", 0.834, 0.5027, 0.5849], ["N", 0.9966, 0.8337, 0.5861], ["N", 0.0019, 0.3381, 0.5838], ["Ga", 0.1657, 0.6676, 0.5438], ["Ga", 0.331, 0.0002, 0.5431], ["Ga", 0.1648, 0.166, 0.5438], ["Ga", 0.3339, 0.4996, 0.5433], ["Ga", 0.5008, 0.8316, 0.5432], ["Ga", 0.4996, 0.3331, 0.5438], ["Ga", 0.6665, 0.6663, 0.544], ["Ga", 0.834, 1.0, 0.5439], ["Ga", 0.6681, 0.1688, 0.5425], ["Ga", 0.8341, 0.5012, 0.5437], ["Ga", 0.999, 0.8333, 0.5445], ["Ga", 0.0011, 0.3347, 0.5431], ["N", 0.0, 0.5, 0.5299], ["N", 0.1667, 0.8333, 0.5299], ["N", 0.0, 0.0, 0.5299], ["N", 0.1667, 0.3333, 0.5299], ["N", 0.3333, 0.6667, 0.5299], ["N", 0.3333, 0.1667, 0.5299], ["N", 0.5, 0.5, 0.5299], ["N", 0.6667, 0.8333, 0.5299], ["N", 0.5, 0.0, 0.5299], ["N", 0.6667, 0.3333, 0.5299], ["N", 0.8333, 0.6667, 0.5299], ["N", 0.8333, 0.1667, 0.5299], ["Ga", 0.0, 0.5, 0.4882], ["Ga", 0.1667, 0.8333, 0.4882], ["Ga", 0.0, 0.0, 0.4882], ["Ga", 0.1667, 0.3333, 0.4882], ["Ga", 0.3333, 0.6667, 0.4882], ["Ga", 0.3333, 0.1667, 0.4882], ["Ga", 0.5, 0.5, 0.4882], ["Ga", 0.6667, 0.8333, 0.4882], ["Ga", 0.5, 0.0, 0.4882], ["Ga", 0.6667, 0.3333, 0.4882], ["Ga", 0.8333, 0.6667, 0.4882], ["Ga", 0.8333, 0.1667, 0.4882], ["N", 0.1667, 0.6667, 0.4745], ["N", 0.3333, 1.0, 0.4745], ["N", 0.1667, 0.1667, 0.4745], ["N", 0.3333, 0.5, 0.4745], ["N", 0.5, 0.8333, 0.4745], ["N", 0.5, 0.3333, 0.4745], ["N", 0.6667, 0.6667, 0.4745], ["N", 0.8333, 1.0, 0.4745], ["N", 0.6667, 0.1667, 0.4745], ["N", 0.8333, 0.5, 0.4745], ["N", 0.0, 0.8333, 0.4745], ["N", 1.0, 0.3333, 0.4745], ["Ga", 0.1667, 0.6667, 0.4327], ["Ga", 0.3333, 1.0, 0.4327], ["Ga", 0.1667, 0.1667, 0.4327], ["Ga", 0.3333, 0.5, 0.4327], ["Ga", 0.5, 0.8333, 0.4327], ["Ga", 0.5, 0.3333, 0.4327], ["Ga", 0.6667, 0.6667, 0.4327], ["Ga", 0.8333, 1.0, 0.4327], ["Ga", 0.6667, 0.1667, 0.4327], ["Ga", 0.8333, 0.5, 0.4327], ["Ga", 0.0, 0.8333, 0.4327], ["Ga", 1.0, 0.3333, 0.4327], ["N", 0.0, 0.5, 0.419], ["N", 0.1667, 0.8333, 0.419], ["N", 0.0, 0.0, 0.419], ["N", 0.1667, 0.3333, 0.419], ["N", 0.3333, 0.6667, 0.419], ["N", 0.3333, 0.1667, 0.419], ["N", 0.5, 0.5, 0.419], ["N", 0.6667, 0.8333, 0.419], ["N", 0.5, 0.0, 0.419], ["N", 0.6667, 0.3333, 0.419], ["N", 0.8333, 0.6667, 0.419], ["N", 0.8333, 0.1667, 0.419], ["Ga", 0.0, 0.5, 0.3773], ["Ga", 0.1667, 0.8333, 0.3773], ["Ga", 0.0, 0.0, 0.3773], ["Ga", 0.1667, 0.3333, 0.3773], ["Ga", 0.3333, 0.6667, 0.3773], ["Ga", 0.3333, 0.1667, 0.3773], ["Ga", 0.5, 0.5, 0.3773], ["Ga", 0.6667, 0.8333, 0.3773], ["Ga", 0.5, 0.0, 0.3773], ["Ga", 0.6667, 0.3333, 0.3773], ["Ga", 0.8333, 0.6667, 0.3773], ["Ga", 0.8333, 0.1667, 0.3773], ["N", 0.1667, 0.6667, 0.3636], ["N", 0.3333, 1.0, 0.3636], ["N", 0.1667, 0.1667, 0.3636], ["N", 0.3333, 0.5, 0.3636], ["N", 0.5, 0.8333, 0.3636], ["N", 0.5, 0.3333, 0.3636], ["N", 0.6667, 0.6667, 0.3636], ["N", 0.8333, 1.0, 0.3636], ["N", 0.6667, 0.1667, 0.3636], ["N", 0.8333, 0.5, 0.3636], ["N", 0.0, 0.8333, 0.3636], ["N", 1.0, 0.3333, 0.3636], ["H", 0.3333, 1.0, 0.3418], ["H", 0.1667, 0.1667, 0.3418], ["H", 0.3333, 0.5, 0.3418], ["H", 0.5, 0.8333, 0.3418], ["H", 0.6667, 0.6667, 0.3418], ["H", 0.6667, 0.1667, 0.3418], ["H", 0.8333, 0.5, 0.3418], ["H", 0.0, 0.8333, 0.3418], ["H", 1.0, 0.3333, 0.3418], ["Ga", 0.0024, 0.5066, 0.999], ["Ga", 0.1663, 0.8311, 0.0027], ["Ga", 0.9955, 0.0019, 0.0015], ["Ga", 0.1628, 0.332, 0.0004], ["Ga", 0.333, 0.6661, 0.0009], ["Ga", 0.3273, 0.1615, 0.0007], ["Ga", 0.4947, 0.5012, 0.9977], ["Ga", 0.665, 0.8359, 0.0019], ["Ga", 0.4963, 0.9967, 0.9992], ["Ga", 0.6654, 0.3363, 0.001], ["Ga", 0.8269, 0.6721, 0.998], ["Ga", 0.8306, 0.1674, 0.0019], ["N", 0.1665, 0.663, 0.015], ["N", 0.333, 0.9992, 0.0143], ["N", 0.1647, 0.1664, 0.0143], ["N", 0.3296, 0.4974, 0.0135], ["N", 0.4959, 0.8331, 0.0153], ["N", 0.4953, 0.3334, 0.0119], ["N", 0.6601, 0.6645, 0.0136], ["N", 0.8307, 0.0025, 0.0154], ["N", 0.6616, 0.1661, 0.0134], ["N", 0.8343, 0.5076, 0.0125], ["N", 0.9972, 0.8342, 0.013], ["N", 0.9979, 0.3377, 0.0138], ["Ga", 0.1668, 0.6652, 0.056], ["Ga", 0.3343, 0.0, 0.0557], ["Ga", 0.1665, 0.1668, 0.0557], ["Ga", 0.3333, 0.4998, 0.0551], ["Ga", 0.4993, 0.8335, 0.0558], ["Ga", 0.4992, 0.3339, 0.0547], ["Ga", 0.6656, 0.6658, 0.0551], ["Ga", 0.8328, 0.0003, 0.0563], ["Ga", 0.6655, 0.1658, 0.0553], ["Ga", 0.8345, 0.502, 0.0548], ["Ga", 0.9989, 0.833, 0.0552], ["Ga", 0.0004, 0.3347, 0.0554], ["N", 0.0, 0.5, 0.0691], ["N", 0.1667, 0.8333, 0.0691], ["N", 0.0, 0.0, 0.0691], ["N", 0.1667, 0.3333, 0.0691], ["N", 0.3333, 0.6667, 0.0691], ["N", 0.3333, 0.1667, 0.0691], ["N", 0.5, 0.5, 0.0691], ["N", 0.6667, 0.8333, 0.0691], ["N", 0.5, 0.0, 0.0691], ["N", 0.6667, 0.3333, 0.0691], ["N", 0.8333, 0.6667, 0.0691], ["N", 0.8333, 0.1667, 0.0691], ["Ga", 0.0, 0.5, 0.1109], ["Ga", 0.1667, 0.8333, 0.1109], ["Ga", 0.0, 0.0, 0.1109], ["Ga", 0.1667, 0.3333, 0.1109], ["Ga", 0.3333, 0.6667, 0.1109], ["Ga", 0.3333, 0.1667, 0.1109], ["Ga", 0.5, 0.5, 0.1109], ["Ga", 0.6667, 0.8333, 0.1109], ["Ga", 0.5, 0.0, 0.1109], ["Ga", 0.6667, 0.3333, 0.1109], ["Ga", 0.8333, 0.6667, 0.1109], ["Ga", 0.8333, 0.1667, 0.1109], ["N", 0.1667, 0.6667, 0.1246], ["N", 0.3333, 1.0, 0.1246], ["N", 0.1667, 0.1667, 0.1246], ["N", 0.3333, 0.5, 0.1246], ["N", 0.5, 0.8333, 0.1246], ["N", 0.5, 0.3333, 0.1246], ["N", 0.6667, 0.6667, 0.1246], ["N", 0.8333, 1.0, 0.1246], ["N", 0.6667, 0.1667, 0.1246], ["N", 0.8333, 0.5, 0.1246], ["N", 0.0, 0.8333, 0.1246], ["N", 1.0, 0.3333, 0.1246], ["Ga", 0.1667, 0.6667, 0.1664], ["Ga", 0.3333, 1.0, 0.1664], ["Ga", 0.1667, 0.1667, 0.1664], ["Ga", 0.3333, 0.5, 0.1664], ["Ga", 0.5, 0.8333, 0.1664], ["Ga", 0.5, 0.3333, 0.1664], ["Ga", 0.6667, 0.6667, 0.1664], ["Ga", 0.8333, 1.0, 0.1664], ["Ga", 0.6667, 0.1667, 0.1664], ["Ga", 0.8333, 0.5, 0.1664], ["Ga", 0.0, 0.8333, 0.1664], ["Ga", 1.0, 0.3333, 0.1664], ["N", 0.0, 0.5, 0.18], ["N", 0.1667, 0.8333, 0.18], ["N", 0.0, 0.0, 0.18], ["N", 0.1667, 0.3333, 0.18], ["N", 0.3333, 0.6667, 0.18], ["N", 0.3333, 0.1667, 0.18], ["N", 0.5, 0.5, 0.18], ["N", 0.6667, 0.8333, 0.18], ["N", 0.5, 0.0, 0.18], ["N", 0.6667, 0.3333, 0.18], ["N", 0.8333, 0.6667, 0.18], ["N", 0.8333, 0.1667, 0.18], ["Ga", 0.0, 0.5, 0.2218], ["Ga", 0.1667, 0.8333, 0.2218], ["Ga", 0.0, 0.0, 0.2218], ["Ga", 0.1667, 0.3333, 0.2218], ["Ga", 0.3333, 0.6667, 0.2218], ["Ga", 0.3333, 0.1667, 0.2218], ["Ga", 0.5, 0.5, 0.2218], ["Ga", 0.6667, 0.8333, 0.2218], ["Ga", 0.5, 0.0, 0.2218], ["Ga", 0.6667, 0.3333, 0.2218], ["Ga", 0.8333, 0.6667, 0.2218], ["Ga", 0.8333, 0.1667, 0.2218], ["N", 0.1667, 0.6667, 0.2355], ["N", 0.3333, 1.0, 0.2355], ["N", 0.1667, 0.1667, 0.2355], ["N", 0.3333, 0.5, 0.2355], ["N", 0.5, 0.8333, 0.2355], ["N", 0.5, 0.3333, 0.2355], ["N", 0.6667, 0.6667, 0.2355], ["N", 0.8333, 1.0, 0.2355], ["N", 0.6667, 0.1667, 0.2355], ["N", 0.8333, 0.5, 0.2355], ["N", 0.0, 0.8333, 0.2355], ["N", 1.0, 0.3333, 0.2355], ["H", 0.3333, 1.0, 0.2573], ["H", 0.1667, 0.1667, 0.2573], ["H", 0.3333, 0.5, 0.2573], ["H", 0.5, 0.8333, 0.2573], ["H", 0.6667, 0.6667, 0.2573], ["H", 0.6667, 0.1667, 0.2573], ["H", 0.8333, 0.5, 0.2573], ["H", 0.0, 0.8333, 0.2573], ["H", 1.0, 0.3333, 0.2573], ["Ta", 0.0557, 0.1028, 0.8015], ["O", 0.6421, 0.1754, 0.8539], ["O", 0.4628, 0.6793, 0.8634], ["O", 0.3199, 0.0455, 0.6889], ["Ta", 0.1844, 0.4644, 0.7591], ["Ta", 0.1078, 0.7488, 0.8398], ["O", 0.8493, 0.2023, 0.9622], ["O", 0.1615, 0.7794, 0.9658], ["O", 0.1389, 0.8289, 0.8046], ["O", 0.2881, 0.1711, 0.6369], ["O", 0.6645, 0.966, 0.7563], ["O", 0.1903, 0.4336, 0.8529], ["O", 0.9044, 0.307, 0.8645], ["O", 0.2911, 0.9135, 0.8561], ["Si", 0.8645, 0.7434, 0.9299], ["O", 0.2433, 0.8656, 0.9139], ["O", 0.7591, 0.9384, 0.6954], ["O", 0.7784, 0.4452, 0.6847], ["O", 0.006, 0.4948, 0.6378], ["Ta", 0.8338, 0.3411, 0.9418], ["O", 0.001, 0.5138, 0.957], ["O", 0.2883, 0.1037, 0.9627], ["O", 0.4939, 0.4145, 0.7878], ["O", 0.7845, 0.9825, 0.8627], ["O", 0.5606, 0.1289, 0.7243], ["O", 0.1003, 0.0035, 0.777], ["O", 0.4103, 0.9193, 0.7779], ["Ta", 0.6676, 0.4966, 0.6639], ["O", 0.4177, 0.207, 0.8559], ["Ta", 0.2713, 0.9734, 0.7748], ["Ta", 0.2287, 0.03, 0.9275], ["O", 0.6978, 0.8407, 0.6385], ["O", 0.7139, 0.1531, 0.6836], ["O", 0.7403, 0.2632, 0.9083], ["O", 0.4815, 0.9625, 0.9599], ["O", 0.3033, 0.4858, 0.6817], ["Ta", 0.5089, 0.8115, 0.7726], ["O", 0.0032, 0.3325, 0.9181], ["O", 0.6404, 0.3902, 0.8296], ["O", 0.8417, 0.079, 0.9134], ["O", 0.6919, 0.3586, 0.6371], ["O", 0.4679, 0.4978, 0.9582], ["O", 0.2049, 0.8394, 0.7404], ["Ta", 0.1724, 0.5307, 0.663], ["Si", 0.5469, 0.5943, 0.8647], ["O", 0.6518, 0.8605, 0.9643], ["O", 0.4997, 0.7533, 0.8095], ["Si", 0.5073, 0.8361, 0.9511], ["O", 0.7826, 0.2803, 0.8005], ["O", 0.5434, 0.5472, 0.8978], ["O", 0.004, 0.374, 0.6814], ["O", 0.4717, 0.8622, 0.7142], ["O", 0.3264, 0.1213, 0.7457], ["O", 0.3944, 0.125, 0.9063], ["Ta", 0.4324, 0.5747, 0.9262], ["O", 0.1518, 0.54, 0.7252], ["Ta", 0.3137, 0.3388, 0.6626], ["Ta", 0.4449, 0.1922, 0.7145], ["Ta", 0.7862, 0.3597, 0.8353], ["O", 0.3798, 0.1259, 0.8007], ["O", 0.1855, 0.3615, 0.6366], ["O", 0.6945, 0.6588, 0.6848], ["O", 0.8276, 0.1913, 0.7352], ["O", 0.2617, 0.4777, 0.9084], ["O", 0.003, 0.8034, 0.8641], ["O", 0.2824, 0.5017, 0.7949], ["O", 0.3, 0.6462, 0.6352], ["O", 0.7056, 0.6891, 0.8518], ["O", 0.966, 0.02, 0.9635], ["Ta", 0.7482, 0.1127, 0.8837], ["Ta", 0.3373, 0.5901, 0.8313], ["O", 0.1416, 0.3057, 0.9617], ["O", 0.9925, 0.8801, 0.6855], ["Ta", 0.4236, 0.2936, 0.8214], ["Ta", 0.4439, 0.0638, 0.8725], ["O", 0.1307, 0.1231, 0.9146], ["O", 0.0063, 0.4326, 0.7723], ["Ta", 0.4963, 0.4861, 0.7527], ["O", 0.2315, 0.6751, 0.8346], ["O", 0.8765, 0.0944, 0.7981], ["Ta", 0.8865, 0.234, 0.7726], ["O", 0.8189, 0.8093, 0.9039], ["O", 0.9789, 0.9759, 0.8324], ["O", 0.3321, 0.6776, 0.756], ["O", 0.8322, 0.2049, 0.6341], ["O", 0.5059, 0.7693, 0.9194], ["O", 0.0765, 0.2547, 0.7687], ["O", 0.5606, 0.3902, 0.7312], ["Ta", 0.2733, 0.7426, 0.7204], ["O", 0.035, 0.8569, 0.9325], ["O", 0.5564, 0.9963, 0.8911], ["Ta", 0.1577, 0.0025, 0.6649], ["Ta", 0.8582, 0.8574, 0.8636], ["O", 0.7934, 0.7038, 0.9606], ["Ta", 0.8119, 0.8417, 0.6684], ["Ta", 0.6696, 0.0283, 0.7152], ["O", 0.8015, 0.6526, 0.639], ["Ta", 0.8344, 0.3205, 0.6634], ["O", 0.3147, 0.4149, 0.7404], ["O", 0.2268, 0.2389, 0.8176], ["O", 0.5719, 0.6805, 0.7562], ["O", 0.945, 0.5526, 0.8368], ["O", 0.4803, 0.3362, 0.6814], ["O", 0.3692, 0.6811, 0.9614], ["Ta", 0.0916, 0.4373, 0.8853], ["O", 0.1755, 0.8856, 0.6381], ["O", 0.1856, 0.1838, 0.6831], ["O", 0.4509, 0.4745, 0.8412], ["O", 0.4968, 0.469, 0.638], ["Ta", 0.0093, 0.1629, 0.9383], ["O", 0.9824, 0.9813, 0.6404], ["O", 0.1051, 0.6059, 0.8941], ["Ta", 0.0918, 0.7041, 0.9305], ["O", 0.8923, 0.6153, 0.9202], ["O", 0.695, 0.3465, 0.9622], ["O", 0.2037, 0.6971, 0.6828]]}, "structure_after_r2scan": {"lattice_angstrom": [[9.567, 5.524, 0.0], [-9.567, 5.524, 0.0], [0.0, 0.0, 46.835]], "sites_fractional": [["Ga", 0.0033, 0.5034, 0.5992], ["Ga", 0.1663, 0.8365, 0.6006], ["Ga", 0.9982, 0.0004, 0.6012], ["Ga", 0.1677, 0.3362, 0.598], ["Ga", 0.332, 0.6654, 0.5975], ["Ga", 0.3306, 0.1692, 0.5988], ["Ga", 0.5013, 0.5002, 0.5991], ["Ga", 0.6726, 0.8352, 0.6003], ["Ga", 0.501, 0.0015, 0.5921], ["Ga", 0.6699, 0.337, 0.5984], ["Ga", 0.8329, 0.6666, 0.6001], ["Ga", 0.8383, 0.1716, 0.5971], ["N", 0.1677, 0.6729, 0.5852], ["N", 0.3339, 0.0028, 0.5854], ["N", 0.1625, 0.1659, 0.5851], ["N", 0.3373, 0.5014, 0.5844], ["N", 0.5037, 0.8345, 0.5861], ["N", 0.5005, 0.3321, 0.5852], ["N", 0.6667, 0.6671, 0.5855], ["N", 0.8348, 0.0025, 0.5854], ["N", 0.6673, 0.1688, 0.5846], ["N", 0.8369, 0.5033, 0.5851], ["N", 0.999, 0.8341, 0.5862], ["N", 0.0047, 0.3393, 0.584], ["Ga", 0.1658, 0.6675, 0.5439], ["Ga", 0.3313, 0.0002, 0.5432], ["Ga", 0.1649, 0.1661, 0.5439], ["Ga", 0.334, 0.4994, 0.5434], ["Ga", 0.501, 0.8317, 0.5433], ["Ga", 0.4999, 0.3333, 0.5438], ["Ga", 0.6668, 0.6663, 0.5441], ["Ga", 0.8343, 0.0, 0.544], ["Ga", 0.6683, 0.1688, 0.5427], ["Ga", 0.8347, 0.5015, 0.5438], ["Ga", 0.9993, 0.8333, 0.5445], ["Ga", 0.0016, 0.3351, 0.5432], ["N", 0.0, 0.5, 0.5299], ["N", 0.1667, 0.8333, 0.5299], ["N", 0.0, 0.0, 0.5299], ["N", 0.1667, 0.3333, 0.5299], ["N", 0.3333, 0.6667, 0.5299], ["N", 0.3333, 0.1667, 0.5299], ["N", 0.5, 0.5, 0.5299], ["N", 0.6667, 0.8333, 0.5299], ["N", 0.5, 0.0, 0.5299], ["N", 0.6667, 0.3333, 0.5299], ["N", 0.8333, 0.6667, 0.5299], ["N", 0.8333, 0.1667, 0.5299], ["Ga", 0.0, 0.5, 0.4882], ["Ga", 0.1667, 0.8333, 0.4882], ["Ga", 0.0, 0.0, 0.4882], ["Ga", 0.1667, 0.3333, 0.4882], ["Ga", 0.3333, 0.6667, 0.4882], ["Ga", 0.3333, 0.1667, 0.4882], ["Ga", 0.5, 0.5, 0.4882], ["Ga", 0.6667, 0.8333, 0.4882], ["Ga", 0.5, 0.0, 0.4882], ["Ga", 0.6667, 0.3333, 0.4882], ["Ga", 0.8333, 0.6667, 0.4882], ["Ga", 0.8333, 0.1667, 0.4882], ["N", 0.1667, 0.6667, 0.4745], ["N", 0.3333, 1.0, 0.4745], ["N", 0.1667, 0.1667, 0.4745], ["N", 0.3333, 0.5, 0.4745], ["N", 0.5, 0.8333, 0.4745], ["N", 0.5, 0.3333, 0.4745], ["N", 0.6667, 0.6667, 0.4745], ["N", 0.8333, 1.0, 0.4745], ["N", 0.6667, 0.1667, 0.4745], ["N", 0.8333, 0.5, 0.4745], ["N", 0.0, 0.8333, 0.4745], ["N", 1.0, 0.3333, 0.4745], ["Ga", 0.1667, 0.6667, 0.4327], ["Ga", 0.3333, 1.0, 0.4327], ["Ga", 0.1667, 0.1667, 0.4327], ["Ga", 0.3333, 0.5, 0.4327], ["Ga", 0.5, 0.8333, 0.4327], ["Ga", 0.5, 0.3333, 0.4327], ["Ga", 0.6667, 0.6667, 0.4327], ["Ga", 0.8333, 1.0, 0.4327], ["Ga", 0.6667, 0.1667, 0.4327], ["Ga", 0.8333, 0.5, 0.4327], ["Ga", 0.0, 0.8333, 0.4327], ["Ga", 1.0, 0.3333, 0.4327], ["N", 0.0, 0.5, 0.419], ["N", 0.1667, 0.8333, 0.419], ["N", 0.0, 0.0, 0.419], ["N", 0.1667, 0.3333, 0.419], ["N", 0.3333, 0.6667, 0.419], ["N", 0.3333, 0.1667, 0.419], ["N", 0.5, 0.5, 0.419], ["N", 0.6667, 0.8333, 0.419], ["N", 0.5, 0.0, 0.419], ["N", 0.6667, 0.3333, 0.419], ["N", 0.8333, 0.6667, 0.419], ["N", 0.8333, 0.1667, 0.419], ["Ga", 0.0, 0.5, 0.3773], ["Ga", 0.1667, 0.8333, 0.3773], ["Ga", 0.0, 0.0, 0.3773], ["Ga", 0.1667, 0.3333, 0.3773], ["Ga", 0.3333, 0.6667, 0.3773], ["Ga", 0.3333, 0.1667, 0.3773], ["Ga", 0.5, 0.5, 0.3773], ["Ga", 0.6667, 0.8333, 0.3773], ["Ga", 0.5, 0.0, 0.3773], ["Ga", 0.6667, 0.3333, 0.3773], ["Ga", 0.8333, 0.6667, 0.3773], ["Ga", 0.8333, 0.1667, 0.3773], ["N", 0.1667, 0.6667, 0.3636], ["N", 0.3333, 1.0, 0.3636], ["N", 0.1667, 0.1667, 0.3636], ["N", 0.3333, 0.5, 0.3636], ["N", 0.5, 0.8333, 0.3636], ["N", 0.5, 0.3333, 0.3636], ["N", 0.6667, 0.6667, 0.3636], ["N", 0.8333, 1.0, 0.3636], ["N", 0.6667, 0.1667, 0.3636], ["N", 0.8333, 0.5, 0.3636], ["N", 0.0, 0.8333, 0.3636], ["N", 1.0, 0.3333, 0.3636], ["H", 0.3333, 1.0, 0.3418], ["H", 0.1667, 0.1667, 0.3418], ["H", 0.3333, 0.5, 0.3418], ["H", 0.5, 0.8333, 0.3418], ["H", 0.6667, 0.6667, 0.3418], ["H", 0.6667, 0.1667, 0.3418], ["H", 0.8333, 0.5, 0.3418], ["H", 0.0, 0.8333, 0.3418], ["H", 1.0, 0.3333, 0.3418], ["Ga", 0.0029, 0.5037, 0.9993], ["Ga", 0.169, 0.8279, 0.0019], ["Ga", 0.9978, 0.9996, 0.0017], ["Ga", 0.1647, 0.3299, 0.0005], ["Ga", 0.3351, 0.6643, 0.0008], ["Ga", 0.3297, 0.1603, 0.0007], ["Ga", 0.497, 0.4994, 0.9979], ["Ga", 0.667, 0.8344, 0.002], ["Ga", 0.498, 0.995, 0.9991], ["Ga", 0.6673, 0.3336, 0.0007], ["Ga", 0.8284, 0.6701, 0.9983], ["Ga", 0.8323, 0.1648, 0.0021], ["N", 0.1677, 0.6601, 0.0151], ["N", 0.3343, 0.997, 0.0141], ["N", 0.1667, 0.1643, 0.0145], ["N", 0.3316, 0.4956, 0.0135], ["N", 0.4977, 0.8318, 0.0153], ["N", 0.4979, 0.3317, 0.012], ["N", 0.6621, 0.6634, 0.0137], ["N", 0.833, 0.0006, 0.0155], ["N", 0.6636, 0.1639, 0.0135], ["N", 0.835, 0.5053, 0.0126], ["N", 0.0005, 0.8319, 0.0127], ["N", 0.9994, 0.3355, 0.0139], ["Ga", 0.1669, 0.6649, 0.056], ["Ga", 0.3342, 0.9997, 0.0555], ["Ga", 0.1668, 0.1666, 0.0557], ["Ga", 0.3335, 0.4997, 0.0551], ["Ga", 0.4994, 0.8334, 0.0559], ["Ga", 0.4996, 0.3337, 0.0547], ["Ga", 0.6657, 0.6657, 0.0551], ["Ga", 0.833, 0.0001, 0.0564], ["Ga", 0.6656, 0.1655, 0.0553], ["Ga", 0.8344, 0.5017, 0.0548], ["Ga", 0.9996, 0.8327, 0.0551], ["Ga", 0.0005, 0.3345, 0.0554], ["N", 0.0, 0.5, 0.0691], ["N", 0.1667, 0.8333, 0.0691], ["N", 0.0, 0.0, 0.0691], ["N", 0.1667, 0.3333, 0.0691], ["N", 0.3333, 0.6667, 0.0691], ["N", 0.3333, 0.1667, 0.0691], ["N", 0.5, 0.5, 0.0691], ["N", 0.6667, 0.8333, 0.0691], ["N", 0.5, 0.0, 0.0691], ["N", 0.6667, 0.3333, 0.0691], ["N", 0.8333, 0.6667, 0.0691], ["N", 0.8333, 0.1667, 0.0691], ["Ga", 0.0, 0.5, 0.1109], ["Ga", 0.1667, 0.8333, 0.1109], ["Ga", 0.0, 0.0, 0.1109], ["Ga", 0.1667, 0.3333, 0.1109], ["Ga", 0.3333, 0.6667, 0.1109], ["Ga", 0.3333, 0.1667, 0.1109], ["Ga", 0.5, 0.5, 0.1109], ["Ga", 0.6667, 0.8333, 0.1109], ["Ga", 0.5, 0.0, 0.1109], ["Ga", 0.6667, 0.3333, 0.1109], ["Ga", 0.8333, 0.6667, 0.1109], ["Ga", 0.8333, 0.1667, 0.1109], ["N", 0.1667, 0.6667, 0.1246], ["N", 0.3333, 1.0, 0.1246], ["N", 0.1667, 0.1667, 0.1246], ["N", 0.3333, 0.5, 0.1246], ["N", 0.5, 0.8333, 0.1246], ["N", 0.5, 0.3333, 0.1246], ["N", 0.6667, 0.6667, 0.1246], ["N", 0.8333, 1.0, 0.1246], ["N", 0.6667, 0.1667, 0.1246], ["N", 0.8333, 0.5, 0.1246], ["N", 0.0, 0.8333, 0.1246], ["N", 1.0, 0.3333, 0.1246], ["Ga", 0.1667, 0.6667, 0.1664], ["Ga", 0.3333, 1.0, 0.1664], ["Ga", 0.1667, 0.1667, 0.1664], ["Ga", 0.3333, 0.5, 0.1664], ["Ga", 0.5, 0.8333, 0.1664], ["Ga", 0.5, 0.3333, 0.1664], ["Ga", 0.6667, 0.6667, 0.1664], ["Ga", 0.8333, 1.0, 0.1664], ["Ga", 0.6667, 0.1667, 0.1664], ["Ga", 0.8333, 0.5, 0.1664], ["Ga", 0.0, 0.8333, 0.1664], ["Ga", 1.0, 0.3333, 0.1664], ["N", 0.0, 0.5, 0.18], ["N", 0.1667, 0.8333, 0.18], ["N", 0.0, 0.0, 0.18], ["N", 0.1667, 0.3333, 0.18], ["N", 0.3333, 0.6667, 0.18], ["N", 0.3333, 0.1667, 0.18], ["N", 0.5, 0.5, 0.18], ["N", 0.6667, 0.8333, 0.18], ["N", 0.5, 0.0, 0.18], ["N", 0.6667, 0.3333, 0.18], ["N", 0.8333, 0.6667, 0.18], ["N", 0.8333, 0.1667, 0.18], ["Ga", 0.0, 0.5, 0.2218], ["Ga", 0.1667, 0.8333, 0.2218], ["Ga", 0.0, 0.0, 0.2218], ["Ga", 0.1667, 0.3333, 0.2218], ["Ga", 0.3333, 0.6667, 0.2218], ["Ga", 0.3333, 0.1667, 0.2218], ["Ga", 0.5, 0.5, 0.2218], ["Ga", 0.6667, 0.8333, 0.2218], ["Ga", 0.5, 0.0, 0.2218], ["Ga", 0.6667, 0.3333, 0.2218], ["Ga", 0.8333, 0.6667, 0.2218], ["Ga", 0.8333, 0.1667, 0.2218], ["N", 0.1667, 0.6667, 0.2355], ["N", 0.3333, 1.0, 0.2355], ["N", 0.1667, 0.1667, 0.2355], ["N", 0.3333, 0.5, 0.2355], ["N", 0.5, 0.8333, 0.2355], ["N", 0.5, 0.3333, 0.2355], ["N", 0.6667, 0.6667, 0.2355], ["N", 0.8333, 1.0, 0.2355], ["N", 0.6667, 0.1667, 0.2355], ["N", 0.8333, 0.5, 0.2355], ["N", 0.0, 0.8333, 0.2355], ["N", 1.0, 0.3333, 0.2355], ["H", 0.3333, 1.0, 0.2573], ["H", 0.1667, 0.1667, 0.2573], ["H", 0.3333, 0.5, 0.2573], ["H", 0.5, 0.8333, 0.2573], ["H", 0.6667, 0.6667, 0.2573], ["H", 0.6667, 0.1667, 0.2573], ["H", 0.8333, 0.5, 0.2573], ["H", 0.0, 0.8333, 0.2573], ["H", 1.0, 0.3333, 0.2573], ["Ta", 0.0857, 0.1114, 0.8037], ["O", 0.6669, 0.1899, 0.8537], ["O", 0.4962, 0.698, 0.8628], ["O", 0.3292, 0.0465, 0.6888], ["Ta", 0.1866, 0.4613, 0.761], ["Ta", 0.1296, 0.7504, 0.8398], ["O", 0.8556, 0.1966, 0.9625], ["O", 0.1852, 0.7755, 0.9658], ["O", 0.1664, 0.8249, 0.8041], ["O", 0.2936, 0.1696, 0.637], ["O", 0.6951, 0.001, 0.7599], ["O", 0.2181, 0.4401, 0.8551], ["O", 0.9274, 0.3091, 0.8644], ["O", 0.3089, 0.9355, 0.8549], ["Si", 0.8828, 0.7539, 0.9314], ["O", 0.2461, 0.8673, 0.9126], ["O", 0.7671, 0.9344, 0.6947], ["O", 0.7832, 0.4433, 0.6849], ["O", 0.015, 0.5012, 0.6385], ["Ta", 0.8409, 0.3356, 0.9419], ["O", 0.0004, 0.5104, 0.9576], ["O", 0.3006, 0.1092, 0.9623], ["O", 0.5149, 0.4431, 0.7875], ["O", 0.8064, 0.9891, 0.8624], ["O", 0.5793, 0.1345, 0.7236], ["O", 0.1255, 0.0051, 0.7804], ["O", 0.4338, 0.9276, 0.7787], ["Ta", 0.6718, 0.4944, 0.6639], ["O", 0.4542, 0.2347, 0.8557], ["Ta", 0.2941, 0.9787, 0.7753], ["Ta", 0.2405, 0.0339, 0.9272], ["O", 0.7014, 0.8383, 0.6386], ["O", 0.7256, 0.1551, 0.6826], ["O", 0.7559, 0.2683, 0.9074], ["O", 0.4889, 0.9624, 0.9599], ["O", 0.3113, 0.4844, 0.6822], ["Ta", 0.5315, 0.8222, 0.7704], ["O", 0.0169, 0.3324, 0.919], ["O", 0.6719, 0.397, 0.8243], ["O", 0.8474, 0.08, 0.9139], ["O", 0.6988, 0.36, 0.637], ["O", 0.4796, 0.496, 0.9584], ["O", 0.2234, 0.8447, 0.7419], ["Ta", 0.1855, 0.5354, 0.6636], ["Si", 0.5753, 0.609, 0.8649], ["O", 0.6588, 0.8594, 0.9643], ["O", 0.5087, 0.7464, 0.8063], ["Si", 0.5145, 0.8359, 0.951], ["O", 0.8029, 0.2588, 0.8013], ["O", 0.567, 0.5602, 0.898], ["O", 0.0151, 0.3811, 0.6821], ["O", 0.4976, 0.8625, 0.7217], ["O", 0.3428, 0.1226, 0.7457], ["O", 0.4057, 0.1301, 0.9057], ["Ta", 0.4498, 0.5786, 0.9266], ["O", 0.1595, 0.5473, 0.7277], ["Ta", 0.3178, 0.3358, 0.6625], ["Ta", 0.4586, 0.1937, 0.7143], ["Ta", 0.8113, 0.3598, 0.833], ["O", 0.4102, 0.1406, 0.7999], ["O", 0.1905, 0.3611, 0.6369], ["O", 0.6981, 0.6544, 0.6853], ["O", 0.8673, 0.1815, 0.7305], ["O", 0.2786, 0.475, 0.9097], ["O", 0.0213, 0.8003, 0.8642], ["O", 0.2619, 0.505, 0.7984], ["O", 0.3099, 0.6483, 0.6354], ["O", 0.7359, 0.7011, 0.8527], ["O", 0.969, 0.0161, 0.9637], ["Ta", 0.7643, 0.116, 0.8825], ["Ta", 0.3595, 0.5979, 0.8327], ["O", 0.1476, 0.3004, 0.9621], ["O", 0.9989, 0.8753, 0.6852], ["Ta", 0.456, 0.309, 0.8197], ["Ta", 0.463, 0.0799, 0.8715], ["O", 0.1345, 0.1177, 0.9143], ["O", 0.9964, 0.4031, 0.7687], ["Ta", 0.514, 0.5001, 0.7512], ["O", 0.2629, 0.6896, 0.8419], ["O", 0.8966, 0.0746, 0.7987], ["Ta", 0.8901, 0.1997, 0.7713], ["O", 0.8495, 0.8294, 0.9051], ["O", 0.0248, 0.0028, 0.8375], ["O", 0.3441, 0.677, 0.7583], ["O", 0.8454, 0.2108, 0.6341], ["O", 0.5115, 0.7716, 0.9192], ["O", 0.0909, 0.2477, 0.7702], ["O", 0.5673, 0.3904, 0.731], ["Ta", 0.2916, 0.7442, 0.7231], ["O", 0.0513, 0.8611, 0.9378], ["O", 0.5704, 0.0024, 0.8887], ["Ta", 0.1645, 0.0005, 0.6652], ["Ta", 0.8879, 0.8693, 0.865], ["O", 0.7994, 0.702, 0.9606], ["Ta", 0.8178, 0.8363, 0.6677], ["Ta", 0.6954, 0.0397, 0.7147], ["O", 0.8074, 0.6547, 0.6393], ["Ta", 0.8475, 0.3271, 0.6631], ["O", 0.3274, 0.4246, 0.7428], ["O", 0.2605, 0.2576, 0.8169], ["O", 0.596, 0.6973, 0.753], ["O", 0.9742, 0.5542, 0.8353], ["O", 0.486, 0.335, 0.6811], ["O", 0.381, 0.679, 0.9619], ["Ta", 0.1096, 0.4364, 0.8862], ["O", 0.1809, 0.8824, 0.6385], ["O", 0.1912, 0.1818, 0.6834], ["O", 0.48, 0.4896, 0.8412], ["O", 0.5014, 0.4683, 0.638], ["Ta", 0.0149, 0.159, 0.9385], ["O", 0.9882, 0.9805, 0.6405], ["O", 0.1178, 0.6011, 0.8963], ["Ta", 0.1041, 0.7056, 0.9307], ["O", 0.9088, 0.6278, 0.9197], ["O", 0.6994, 0.3364, 0.9621], ["O", 0.2322, 0.7028, 0.6845]]}, "definitions": "The barrier for holes is the channel's valence edge less the insulator's, and that for electrons is the insulator's conduction edge less the channel's. By our own rule, the glass's valence edge passes over one filled level for every 20 anions, which in oxides usually puts it 0.2 to 0.7 eV under the highest, and with nitrogen can put it further. Its conduction edge passes over up to as many empty levels that are spread over fewer than ten atoms.", "run_times": ["r²SCAN and HSE06 on the channel's crystal (4 atoms): 11 s on 16 vCPUs (Intel Xeon).", "melt, quench and vibrations of the glass with PET-MAD, 6 runs (100 atoms): 1,555 to 1,980 s each on 4 vCPUs (AMD EPYC).", "r²SCAN relaxation of the glass in the DFT code, 6 runs (100 atoms): 198 to 371 s each on 16 vCPUs (AMD EPYC, Intel Xeon).", "levels of the glass in the DFT code, once with HSE06 and twice with dielectric-dependent PBE0, 6 runs (100 atoms): 230 to 503 s each on 16 vCPUs (AMD EPYC, Intel Xeon).", "melt and quench of the insulator on the channel with PET-MAD, 10 runs (284 atoms): 719 to 1,578 s each on 16 vCPUs (AMD EPYC, Intel Xeon).", "r²SCAN relaxation of the stack in the DFT code, 10 runs (374 atoms): 384 to 669 s each on 16 vCPUs (AMD EPYC, Intel Xeon)."]}